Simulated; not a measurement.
{"formula": "Mg3Cd", "space_group": "P6_3/mmc", "property": "relaxed structure and ground state", "method": {"name": "LDA", "program": "dft", "in_general": "The crystal is relaxed with density functional theory in a plane-wave PAW code, using LDA, the local density approximation, with spin. DFT starts from a learned potential's guess (PET-MAD or PET-OMat) where that lies near the starting structure, and from the starting structure too where the guess goes far. A few collinear magnetic orders are tried wherever a moment survives, and the relaxation keeps the starting symmetry unless such an order lowers it. All this is at 0 K, for perfectly ordered crystals, without zero-point energy, spin–orbit coupling, a Hubbard U or long-range dispersion forces.", "caveats": ["Its PAW files were made for PBE, and in tests two programs' LDA formation energies typically differed by 0.01 eV per atom, and by 0.02 in oxides."]}, "values": {"volume_Å3_per_atom": 20.19, "density_g_per_cm3": 3.81, "formation_energy_eV_per_atom": -0.094, "band_gap_eV": 0.0, "magnetic_order": "none"}, "structure": {"cell": {"a": 6.18, "c": 4.882}, "sites": [["Mg", "6h", 0.8309, 0.6618, 0.25], ["Cd", "2c", "1/3", "2/3", 0.25]], "relaxed_in": "LDA", "starting_structure": "a calculated one from the Materials Project", "before_relaxation": {"space_group": "P6_3/mmc", "cell": {"a": 6.3, "c": 4.947}, "sites": [["Mg", "6h", 0.8325, 0.665, 0.25], ["Cd", "2c", "1/3", "2/3", 0.25]]}}, "notes_on_the_results": {"notes": ["Relaxed Mg₃Cd: space group P6_3/mmc, 8 atoms in the primitive cell, 20.19 Å³ per atom, 3.81 g/cm³", "Neighbours: Mg has 4 Cd (2 at 3.01 and 2 at 3.09 Å) and 8 Mg (6 at 3.04 and 2 at 3.14 Å) [anticuboctahedron]. Cd has 12 Mg (6 at 3.01 and 6 at 3.09 Å) [anticuboctahedron].", "Formation energy: −0.094 eV per atom, from hcp Mg (space group P6_3/mmc) and hcp Cd (space group P6_3/mmc).", "Magnetism: no moments survive from a start with parallel spins.", "Band gap (LDA): none, so it is a metal. The density of states at the Fermi level, averaged over about 0.1 eV, is 0.31 per eV per atom."]}, "run_times": {"this_calculation": ["LDA single point, 4 runs (8 atoms): from 4 s (80 k-points, spin-polarised) to 7 s (640 k-points) on 4 vCPUs (AMD EPYC), summing to 21 s.", "LDA relaxation (8 atoms, 288 k-points, 5 steps): 9 s on 4 vCPUs (AMD EPYC).", "LDA single point with band energies (8 atoms, 392 k-points, bands at 148 k-points): 9 s on 4 vCPUs (AMD EPYC).", "Together these used 2.6 vCPU-minutes."]}}